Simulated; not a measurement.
{"formula": "YSb4Te7", "space_group": "P-3m1", "property": "plasma frequency and Fermi velocity", "method": {"name": "r²SCAN+rVV10", "program": "The DFT code and BoltzTraP2 26.3.1", "known_error": "In our tests on 28 metals, its plasma frequencies missed the measured ones by 13% in the median and were mostly too high, most of all in the magnets Fe and FeSn, at 1.7 and 2.6 times the measured."}, "notes": ["BoltzTraP2 interpolated the bands from 3186 irreducible k-points. The sums over the Fermi surface are at 300 K, without spin–orbit coupling. The plasma frequency is Drude's, unscreened. All electrons are taken to have one mean free path λ, which isn't calculated. Correlations that make electrons heavier are left out."], "values": {"plasma_frequency_eV": 2.19, "rms_fermi_velocity_1e5_m_per_s": 3.84, "resistivity_times_mean_free_path_1e-16_ohm_m2": 42.5, "lowest_plasma_frequency_eV": 1.32, "highest_plasma_frequency_eV": 2.52, "resistivity_times_mean_free_path_along_best_axis_1e-16_ohm_m2": 33.1, "resistivity_times_mean_free_path_along_worst_axis_1e-16_ohm_m2": 97.9}, "structure": {"cell": {"a": 4.345, "c": 24.103}, "sites": [["Y", "1a", 0, 0, 0], ["Sb", "2d", "1/3", "2/3", 0.1689], ["Sb", "2d", "1/3", "2/3", 0.4203], ["Te", "1b", 0, 0, 0.5], ["Te", "2c", 0, 0, 0.2332], ["Te", "2d", "1/3", "2/3", 0.649], ["Te", "2d", "1/3", "2/3", 0.9255]], "relaxed_in": "r²SCAN+rVV10", "starting_structure": "a calculated one from the Open Quantum Materials Database"}, "ground_state": {"method": "r²SCAN+rVV10", "program": "dft", "energy_above_hull_meV_per_atom": 74, "magnetic_order": "none"}, "notes_on_the_results": {"notes": ["The plasma frequency is 2.52 eV in the ab plane and 1.32 along c, with a root mean square of 2.19. On their own k-mesh, these sums have 0.41 states per eV and atom at the Fermi level.", "The resistivity times λ is 33.1 × 10⁻¹⁶ Ω m² in the ab plane and 97.9 along c, with a harmonic mean of 42.5."]}, "run_times": {"this_property": ["r²SCAN+rVV10 single point with band energies, 12 runs (12 atoms, 144 k-points): from 8 s (bands at 32 k-points) to 78 s (bands at 1,593 k-points) on 16 vCPUs, summing to 8.2 min.", "BoltzTraP2, band interpolation and Boltzmann transport, 5 runs (12 atoms, 9 bands): from 2 s (61 irreducible k-points) to 7 s (1,117 irreducible k-points) on 4 vCPUs (AMD EPYC), summing to 20 s.", "BoltzTraP2, band interpolation and Boltzmann transport (12 atoms, 9 bands, 3,186 irreducible k-points): 39 s on 32 vCPUs (Intel Xeon).", "Together these used 2.6 vCPU-hours."]}}